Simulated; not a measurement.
{"step": "Al(N(CH3)2)* → Al* + N(CH3)2*", "face": "Mo(110)", "about": "Part of a network of reactions for the thermal atomic layer deposition of Mo on itself. The slab was cut from the crystal at rev-vdW-DF2's lattice (a = 3.149 Å), and is 6.7 Å thick, with its lowest 50% of atoms held. In rev-vdW-DF2's tests of this slab with Cl, CO and an adatom, a finer k-mesh than the energies' moved an energy of adsorption by up to 0.03 eV (1.5%), a wider cell (where the site was the same) by 0.02 eV (0.8%), and more held layers by 0.02 eV (0.9%), where the percentages are of those energies' mean size. ", "method": "Plane-wave PAW DFT in our DFT code. rev-vdW-DF2 made the structures and vibrations, from starts that learned potentials proposed, and r²SCAN+rVV10, optB88-vdW and RPBE are single points on those structures. optB88-vdW is close kin to rev-vdW-DF2, so their agreement shows little, and RPBE has no dispersion, so it binds large fragments too weakly. A star marks what is adsorbed. Each fragment is alone in its cell on a clean face, where a film that grows is crowded and rough. Energies are electronic, with no zero-point energy unless they say so. The slab is Mo64, with its lowest 32 atoms held, in a cell of 1.12 nm² by 25 Å, with a dipole correction. Its k-mesh is 2×2 shifted for structures and 3×3 for energies, which are extrapolated from a Gaussian smearing of 0.2 eV. Each energy had a search for lower electronic states. rev-vdW-DF2's also tested for a magnet, and the other methods have spin only where it found one. Wavenumbers are with the slab held still, so by the reduced mass the stretch of a bond to one of its atoms is too low, by up to about half where that atom is much the lighter. Reactants and products are each at their lowest found, and apart, from runs that aren't among those timed here. Atoms count as bonded within 1.22 times the sum of their covalent radii plus 0.1 Å, and hollows of different stacking aren't told apart.", "search": "The learned potential PET-MAD began 18 scans and 40 guesses with the bonds half made, and refined the lowest, which it also tried at 24 other places. Another learned potential climbed from 32 copies of the lowest tops. DFT tried 3 of the lowest paths, and a lower one may exist. Moves between sites and conformers are taken to be faster than the step. One calculator jumped between all these structures, which is the likely cause of any warning on its trajectory's energy.", "known_errors": ["Against 15 barriers of small molecules on Ru, Rh, Ir and NiAl, derived from measurements (three are those of functionals that match molecular beams, one of them RPBE), the mean absolute error was 0.41 eV (46% of the mean size) in rev-vdW-DF2, 0.50 (55%) in r²SCAN+rVV10, 0.35 (39%) in optB88-vdW and 0.16 (18%) in RPBE. On average rev-vdW-DF2 put the 7 from the gas 0.56 eV (77%) too low, the 5 splittings on the surface 0.29 eV (31%) too low and the 3 recombinations 0.28 eV (22%) too high. In rev-vdW-DF2, 29 differences between them of over 0.2 eV (0.87 on average) were 58% off, and 86% had the right sign. So rev-vdW-DF2 missed our pass mark (0.2 eV and 25%, with differences under 50% off and 85% right in sign). RPBE met it. Trends between faces are barely tested. No measured case had a halogen, a precursor or a large ligand, or was on Mo or a silicide.", "In all 26 whole reactions that were checked against tabulated enthalpies (of metal halides, carbonyls and RuO₄), all four methods put the way from the gaseous precursor to the film too far uphill, by a mean 1.6 to 1.9 eV a molecule (47% to 57% of the mean size). Their spread doesn't show this error, and how it's shared among the steps is unknown.", "A random 162 steps were searched again on PET-MAD alone, about three times as hard and from another seed. In rev-vdW-DF2 its top was over 0.1 eV lower (about 14% of a typical barrier) in 24, and that much higher in 11. Only 10 of the lower ones were converged saddles that lead to the products, and those were at most 0.5 eV lower.", "As a test of the program alone, VASP made r²SCAN+rVV10 single points on the same structures for 1099 steps of smaller fragments without spin. Its barriers differed from our DFT code's by a mean 0.004 eV (0.6% of their mean size), and by at most 0.03."], "outcome": "The top is a saddle that was converged on DFT's forces, with a negative curvature along its mode. DFT relaxations from its two sides gave the structures before and after it. Those could stop at 0.05 eV/Å, so either may be a shelf and no true minimum.", "top_above_the_reactants_eV": {"rev-vdW-DF2": 0.55, "r²SCAN+rVV10": 0.64, "optB88-vdW": 0.56, "RPBE": 0.55, "range": "0.09 eV, 16% of their mean size (0.09 eV without RPBE)"}, "reaction_energy_eV": {"rev-vdW-DF2": -0.15, "r²SCAN+rVV10": -0.15, "optB88-vdW": -0.12, "RPBE": -0.04, "range": "0.11 eV, 96% of their mean size (0.03 eV without RPBE)", "signs": "agree"}, "rates": {"about": "By transition-state theory, at kT/h over the highest in free energy of the top and the two sides, with no tunnelling, diffusion or count of equivalent paths. Where two fragments meet, a constant is per site, and is to be multiplied by both coverages. The adsorbate's atoms vibrate harmonically on a rigid slab, with imaginary modes and those under 50 cm⁻¹ raised to that, which understates the entropy of what is loosely bound.", "°C": [200, 300, 400], "forward": {"rev-vdW-DF2_zero_point_change_to_the_top_eV": -0.04, "rev-vdW-DF2_prefactor_over_the_top_at_300_°C_per_s": "6.1e+12", "log10_rate_constant_per_s": {"rev-vdW-DF2": [7.3, 8.3, 9.0], "r²SCAN+rVV10": [6.3, 7.5, 8.3], "optB88-vdW": [7.2, 8.2, 8.9], "RPBE": [7.3, 8.3, 9.0], "range": [1.0, 0.8, 0.7], "range_without_RPBE": [1.0, 0.8, 0.7]}}, "backward": {"rev-vdW-DF2_zero_point_change_to_the_top_eV": -0.01, "rev-vdW-DF2_prefactor_over_the_top_at_300_°C_per_s": "1.2e+13", "log10_rate_constant_per_s": {"rev-vdW-DF2": [5.7, 7.0, 7.9], "r²SCAN+rVV10": [4.7, 6.2, 7.2], "optB88-vdW": [5.8, 7.1, 8.0], "RPBE": [6.8, 7.9, 8.7], "range": [2.1, 1.7, 1.5], "range_without_RPBE": [1.1, 0.9, 0.8]}}}, "in_rev-vdW-DF2": {"apart": {"Al(N(CH3)2)*": "Al to 4 Mo; N to 1 Mo", "Al*": "Al to 4 Mo", "N(CH3)2*": "N to 2 Mo"}, "along_the_path": {"before": {"eV_against_the_top_on_the_structures_mesh": -0.5, "parting_Al1–N6_Å": 1.92, "bonded": "Al to 4 Mo; N to 1 Mo"}, "top": {"eV_against_the_top_on_the_structures_mesh": 0.0, "parting_Al1–N6_Å": 2.75, "bonded": "Al to 4 Mo; N to 1 Mo"}, "after": {"eV_against_the_top_on_the_structures_mesh": -0.72, "parting_Al1–N6_Å": 3.67, "bonded": "Al to 4 Mo; N to 2 Mo"}}, "at_the_top": {"bonds_to_the_slab_Å": {"Al1–Mo(s)": [2.58, 2.61, 2.88, 2.93], "N6–Mo(s)": [2.06]}, "own_bonds_Å": {"C2–N6": 1.47, "N6–C7": 1.46}, "bader_charge_e": 0.11, "bader_charges_e": {"Al1": 0.59, "C2": 0.3, "N6": -1.09, "C7": 0.29}, "work_function_eV": {"clean": 4.84, "with_it": 4.18}, "d_band_centre_of_the_bonded_atoms_when_clean_eV": -0.21, "largest_move_of_a_slab_atom_Å": 0.24, "wavenumbers_cm-1": "142i 67 87 103 153 182 200 245 256 272 313 501 906 995 1042 1089 1105 1181 1363 1381 1396 1409 1416 1429 2854 2857 2903 2910 2944 2947", "structure_Å": "Al1 0.00 0.00 1.99; C2 3.15 -0.38 3.03; H3 3.19 0.60 2.52; H4 2.68 -0.24 4.02; H5 4.18 -0.74 3.19; N6 2.38 -1.35 2.24; C7 2.22 -2.57 3.03; H8 3.20 -3.07 3.19; H9 1.79 -2.34 4.02; H10 1.55 -3.28 2.51; Mo(s) -0.87 -1.36 -0.02; Mo(s) -1.77 1.28 0.05; Mo(s) 1.90 -1.26 0.24; Mo(s) 1.01 1.32 -0.02"}}, "run_times": ["a search for a fragment's poses with the learned potential PET-MAD (74 atoms): 255 s on 16 vCPUs (AMD EPYC).", "a search for a step's saddles with the learned potential PET-MAD (74 atoms): 747 s on 16 vCPUs (Intel Xeon).", "rev-vdW-DF2 search for a saddle and its ends in our DFT code, with the learned potential PET-MAD choosing the steps (74 atoms): 582 s on 16 vCPUs (AMD EPYC).", "rev-vdW-DF2 relaxation of a slab in our DFT code (64 atoms): 29 s on 16 vCPUs (AMD EPYC).", "rev-vdW-DF2 single point on a slab in our DFT code, with a search for lower electronic states, 3 runs (64 to 74 atoms): 20 to 2,178 s each on 16 vCPUs (AMD EPYC, Intel Xeon).", "r²SCAN+rVV10 single point on a slab in our DFT code, with a search for lower electronic states, 2 runs (64 to 74 atoms): 166 to 354 s each on 16 vCPUs (AMD EPYC, Intel Xeon).", "optB88-vdW single point on a slab in our DFT code, with a search for lower electronic states, 2 runs (64 to 74 atoms): 41 to 121 s each on 16 vCPUs (AMD EPYC, Intel Xeon).", "RPBE single point on a slab in our DFT code, with a search for lower electronic states, 2 runs (64 to 74 atoms): 45 to 81 s each on 16 vCPUs (AMD EPYC, Intel Xeon).", "searches for saddles and their ends with a learned potential, and not DFT (74 atoms): 16 s on one shared H100.", "rev-vdW-DF2 force constants of an adsorbate by finite differences in our DFT code, 2 runs (74 atoms): 510 to 851 s each on 16 vCPUs (AMD EPYC, Intel Xeon)."]}